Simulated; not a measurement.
{"formula": "ZnPtO3", "space_group": "R-3", "property": "Seebeck coefficient against doping and temperature", "of": {"carriers": "holes"}, "method": {"name": "Boltzmann equation at a constant relaxation time, on r²SCAN's bands with spin–orbit coupling", "program": "The DFT code and BoltzTraP2 26.3.1", "known_error": "In our only tests with gaps over 1 eV in r²SCAN, on three oxides and TiCoSb, whose gaps reach 2.2 eV, it fell short of all 14 measured coefficients, typically by a third."}, "notes": ["BoltzTraP2 interpolated the bands from 257 k-points that symmetry leaves distinct, and misses further points near the edges by about 1 meV.", "Each mass is that of one parabolic band with as many holes and the same conductivity or Seebeck coefficient.", "The values without an axis are for grains of all orientations side by side.", "While one sign of carrier conducts, the coefficient depends on how the relaxation time changes with energy, and not on its length. The second set of values has scattering in proportion to the density of states, which in doped crystals missed measurements by more, nearly always falling short, and sometimes had the wrong sign.", "Doping only moves the Fermi level in the static crystal's bands, which is crude at 10²¹ per cm³. Phonon drag and polarons are left out, and whether the crystal can be so doped or so heated isn't calculated.", "The remaining notes are on the crystal's structure and ground state.", "The gap of an oxide of Zn, Cd, In or tetravalent Sn in r²SCAN is often half the real one."], "caution": "Some of these results are doubtful; see the notes after them.", "values": {"net_doping_per_cm3": [1e+18, 1e+19, 1e+20, 1e+21], "seebeck_coefficient_microvolt_per_K": {"300 K": [734, 536, 339, 156], "600 K": [807, 609, 411, 215], "900 K": [838, 640, 442, 243]}, "seebeck_coefficient_with_scattering_by_density_of_states_microvolt_per_K": {"300 K": [668, 469, 274, 98], "600 K": [762, 564, 366, 175], "900 K": [811, 613, 414, 220]}, "seebeck_coefficient_by_axis_microvolt_per_K": {"a": {"300 K": [734, 535, 339, 155], "600 K": [805, 607, 408, 212], "900 K": [835, 637, 438, 240]}, "c": {"300 K": [736, 538, 342, 160], "600 K": [815, 616, 418, 223], "900 K": [847, 649, 451, 252]}}, "conductivity_over_relaxation_time_1e18_per_ohm_m_s": {"300 K": [0.012, 0.12, 1.2, 11], "600 K": [0.0082, 0.082, 0.81, 7.5], "900 K": [0.0061, 0.061, 0.6, 5.7]}, "conductivity_over_relaxation_time_by_axis_1e18_per_ohm_m_s": {"a": {"300 K": [0.014, 0.14, 1.4, 12], "600 K": [0.0092, 0.092, 0.92, 8.5], "900 K": [0.0068, 0.068, 0.67, 6.3]}, "c": {"300 K": [0.0086, 0.086, 0.84, 7.6], "600 K": [0.0061, 0.06, 0.6, 5.6], "900 K": [0.0047, 0.047, 0.46, 4.4]}}, "fermi_level_below_the_valence_band_top_eV": {"300 K": [-0.16, -0.1, -0.04, 0.03], "600 K": [-0.38, -0.26, -0.14, -0.01], "900 K": [-0.62, -0.44, -0.26, -0.08]}, "conductivity_mass_in_electron_masses": {"300 K": [2.3, 2.3, 2.4, 2.7], "600 K": [3.4, 3.4, 3.5, 3.8], "900 K": [4.7, 4.7, 4.7, 5.0]}, "seebeck_mass_in_electron_masses": {"300 K": [6.5, 6.5, 6.5, 6.5], "600 K": [5.7, 5.7, 5.7, 5.5], "900 K": [4.8, 4.8, 4.8, 4.6]}, "highest_power_factor_over_relaxation_time_1e10_W_per_m_K2_s": {"300 K": 26, "600 K": 35, "900 K": 34}, "doping_at_that_power_factor_per_cm3": {"300 K": 9e+20, "600 K": 1e+21, "900 K": 1e+21}, "seebeck_coefficient_at_that_power_factor_microvolt_per_K": {"300 K": 164, "600 K": 215, "900 K": 243}, "gap_of_these_bands_eV": 2.01}, "structure": {"cell": {"a": 5.228, "c": 13.752}, "sites": [["Zn", "6c", 0, 0, 0.1297], ["Pt", "6c", 0, 0, 0.3409], ["O", "18f", 0.0128, 0.3125, 0.2524]], "relaxed_in": "r²SCAN", "starting_structure": "a calculated one from the Alexandria database"}, "ground_state": {"method": "r²SCAN", "program": "dft", "energy_above_hull_meV_per_atom": 40, "magnetic_order": "none"}, "notes_on_the_results": {"notes": ["The bands have a gap of 2.01 eV, against a gap of 2.03 eV without spin–orbit coupling.", "Within 0.3 eV of their top, the valence bands have maxima at a point near k = (0.33, 0.06, 1.17) (6 valleys) and at a point near k = (0.26, −0.08, 1.49) (6 valleys, 0.26 eV lower). Here k is in the reciprocal axes of the conventional cell. Valleys with a barrier of under 15 meV between them count as one.", "The highest power factor is sought among the dopings of 10¹⁷ to 10²¹ per cm³ that give the coefficient the carriers' own sign, and leave the Fermi level within 0.5 eV of the gap. At 600 and 900 K it is still rising at one of those limits."]}, "run_times": {"this_property": ["r²SCAN+SOC single point with band energies, 2 runs (10 atoms, 98 k-points): 7 s (bands at 60 k-points) and 15 s (bands at 237 k-points) on 16 vCPUs (AMD EPYC).", "BoltzTraP2, band interpolation and Boltzmann transport (10 atoms, 9 bands, 257 irreducible k-points): 6 s on 4 vCPUs (AMD EPYC).", "BoltzTraP2, band interpolation and search for valleys (10 atoms, 9 bands, 257 irreducible k-points): 2 s on 4 vCPUs (AMD EPYC).", "Together these used 6.4 vCPU-minutes."]}}